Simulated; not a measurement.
{"material": "VPt₂ on AlGaN₂(0001)", "family": "contacts to nitride semiconductors", "design": {"semiconductor": "AlGaN2", "face": "(0001)", "contact": "VPt2"}, "name": "VPt₂ on AlGaN₂(0001)", "semiconductor": "AlGaN2", "semiconductor_face": "(0001)", "contact": "VPt2", "contact_structure": "relaxed from COD 1538092", "contact_space_group": "Immm", "spin": "none, so any magnetic order is left out", "terminating_element": null, "segregated_element": null, "method": "Periodic cells of alternating semiconductor and contact, each with two interfaces and its own orientation of the contact, which takes the strain. The learned potential PET-MAD chose each cell's endings and arrangement. Our DFT code then relaxed all but the semiconductor's middle in r²SCAN (PAW, 480 eV). A barrier joins r²SCAN's Fermi level to the bulk's HSE06 band edges through the electrostatic potential in that middle, with spin–orbit coupling in the valence edge. It is the named face's, and the interface energy is the mean of that face's and the opposite one's. The interface energy is against the bulk semiconductor and the strained contact, whose strain energy is the learned potential's, at the chemical potentials given, which are in the middle of any range that is left free, and against the pure element for any added atoms. That with no reservoir has each cell at the potentials that favour it least, of those that the two crystals allow with the difference between the two mixed elements held as given. A relaxation has settled once its forces are under 0.12 eV/Å and the next step promises under 0.03 eV, or once they are under 0.35 eV/Å and two steps have gained under 0.03 eV.", "check_against_measurements": {"summary": "This method failed its comparison with measurements on such contacts. Against published electron barriers of 13 contacts on GaN and AlN, it was 1.16 eV off (root mean square), though studies of n-type and p-type layers differ by more than that among themselves. Within one study, the difference between two contacts was 1.00 eV off, which is worse than the 0.42 eV of predicting none. AlGaN₂, BN, most compounds and interface energies are unchecked. That comparison came before the search was made to favour stoichiometric faces, and a rerun of most of its cases was still worse than predicting none. The calculated gaps of GaN and AlN are 3.15 and 5.61 eV, against a measured 3.43 (Liu et al., MRS Proceedings) and 6.02 (Physical Review B 82, 075208, 2010). So these values are this method's, and aren't known to be a real contact's.", "properties": {}}, "notes": ["across this face the ordered alloy is a stack of pure planes, and each face is tried with only three of its four endings, so which parent compound's layer the contact meets, and a surplus of up to a plane, needn't be a preference", "on this polar face the barrier is rough, as the potential's slope in the semiconductor's middle is followed in a straight line to the face", "every interface is clean and at 0 K; the search lets the outer 3 to 4 Å of each crystal mix, which for a reactive metal can take up most or all of the contact, as that may be only 11 Å thick", "the search is short and can miss the lowest arrangement, and the barriers have no image lowering or band bending", "the k-mesh is shifted to leave out the zone's centre, so states at a band's very edge aren't sampled; a negative barrier means that the Fermi level lies in the band, and its size is rough", "VASP supplied the band edges' small steps from the k-mesh to the true extrema, and the spin–orbit shift", "the two mixed elements' chemical potentials differ as the energies of formation of AlN and GaN do, or as nearly as the contact allows", "in choosing the cells, any more or less N than a stoichiometric face has was priced at whichever end of the semiconductor's range of chemical potentials favours it least", "AlGaN₂ is an ordered crystal, which stands for the alloy with equal parts", "the search could add or remove outer atoms, so the element that meets the contact needn't be the one that usually ends this face"], "caution": "Some of these results are doubtful; see the notes after them.", "electron_barrier_eV": 1.86, "hole_barrier_eV": 2.32, "hse06_band_gap_eV": 4.18, "interface_energy_J_per_m2": 1.8, "interface_energy_with_no_reservoir_J_per_m2": 1.92, "values_are": "means over the cells", "cells_without_a_result": 0, "barrier_standard_error_eV": 0.22, "barrier_standard_error_is": "from these cells' scatter", "chemical_potentials_against_the_elements_eV": {"Al": -2.6, "Ga": -0.65, "N": -0.65, "V": -0.9, "Pt": -0.45}, "cells": [{"contact_face": "(001)", "contact_strains_percent": [3.6, 0.1], "area_angstrom2": 42.8, "formula": "Al20Ga25N45Pt22V12", "electron_barrier_eV": 2.11, "hole_barrier_eV": 2.07, "interface_energy_J_per_m2": 1.71, "rough_electron_barrier_at_the_opposite_face_eV": 1.37, "k_mesh": [6, 4, 1], "largest_force_eV_per_angstrom": 0.095, "relaxation_settled": true, "thickest_mixed_layer_angstrom": 0.0, "contact_atoms": 34, "contact_atoms_over_3.6_angstrom_from_the_semiconductors": 20, "structure_from_the_learned_potential": {"lattice_angstrom": [[0.0, 5.448, 0.0], [-7.864, -2.724, 0.0], [2.164, 2.907, 35.171]], "species": ["Pt", "Pt", "Pt", "Pt", "Pt", "Pt", "Pt", "Pt", "V", "V", "V", "V", "N", "N", "N", "N", "N", "Ga", "Ga", "Ga", "Ga", "Ga", "N", "N", "N", "N", "N", "Al", "Al", "Al", "Al", "Al", "N", "N", "N", "N", "N", "Ga", "Ga", "Ga", "Ga", "Ga", "N", "N", "N", "N", "N", "Al", "Al", "Al", "Al", "Al", "N", "N", "N", "N", "N", "Ga", "Ga", "Ga", "Ga", "Ga", "N", "N", "N", "N", "N", "Al", "Al", "Al", "Al", "Al", "N", "N", "N", "N", "N", "Ga", "Ga", "Ga", "Ga", "Ga", "N", "N", "N", "N", "N", "Al", "Al", "Al", "Al", "Al", "N", "N", "N", "N", "N", "Ga", "Ga", "Ga", "Ga", "Ga", "Pt", "Pt", "Pt", "Pt", "Pt", "Pt", "V", "V", "V", "V", "Pt", "Pt", "Pt", "Pt", "Pt", "Pt", "Pt", "Pt", "V", "V", "V", "V"], "cartesian_positions_angstrom": [[-6.268, 0.123, -15.074], [-2.334, 2.863, -15.038], [-2.33, 0.14, -15.04], [-6.266, 2.848, -14.994], [-0.367, 4.244, -13.465], [-4.27, 1.512, -13.452], [-4.341, -1.221, -13.453], [-0.361, 1.513, -13.441], [-6.268, 0.292, -12.398], [-2.254, 2.972, -12.359], [-2.422, 0.038, -12.349], [-6.267, 2.784, -12.217], [-1.641, 2.723, -10.536], [-3.076, -0.003, -10.528], [-6.289, -0.002, -10.522], [-4.838, 2.711, -10.525], [-7.751, 2.709, -10.524], [-0.032, 1.783, -9.916], [-4.687, -0.94, -9.908], [-3.243, 1.822, -9.873], [-1.472, 4.543, -9.851], [-6.294, 1.781, -9.702], [-0.006, 1.82, -7.935], [-4.712, -0.905, -7.933], [-3.159, 1.822, -7.927], [-1.558, 4.545, -7.916], [-6.291, 1.801, -7.811], [-3.146, 0.003, -7.333], [-1.573, 2.723, -7.332], [-4.71, 2.735, -7.296], [-6.292, -0.025, -7.299], [-0.006, 0.014, -7.294], [-6.292, -0.011, -5.425], [-3.146, 0.002, -5.449], [-4.714, 2.729, -5.424], [-0.006, 0.005, -5.423], [-1.575, 2.725, -5.448], [-7.869, -0.905, -4.746], [-4.714, -0.905, -4.747], [-6.291, 1.815, -4.755], [-1.578, 4.539, -4.754], [-3.142, 1.815, -4.754], [-7.864, -0.908, -2.798], [-4.718, -0.908, -2.798], [-6.291, 1.816, -2.798], [-1.573, 4.54, -2.798], [-3.145, 1.816, -2.798], [-6.291, 0.0, -2.226], [-3.145, 0.0, -2.226], [-4.718, 2.724, -2.226], [0.0, 0.0, -2.226], [-1.573, 2.724, -2.226], [-6.291, 0.0, -0.334], [-3.145, 0.0, -0.334], [-4.718, 2.724, -0.334], [0.0, 0.0, -0.334], [-1.573, 2.724, -0.334], [-7.864, -0.908, 0.334], [-4.718, -0.908, 0.334], [-6.291, 1.816, 0.334], [-1.573, 4.54, 0.334], [-3.145, 1.816, 0.334], [-7.864, -0.908, 2.3], [-4.718, -0.908, 2.3], [-6.291, 1.816, 2.3], [-1.573, 4.54, 2.3], [-3.145, 1.816, 2.3], [-6.291, 0.0, 2.872], [-3.145, 0.0, 2.872], [-4.718, 2.724, 2.872], [0.0, 0.0, 2.872], [-1.573, 2.724, 2.872], [-6.29, 0.001, 4.767], [-3.15, 0.001, 4.77], [-4.722, 2.725, 4.765], [0.004, 0.001, 4.772], [-1.573, 2.723, 4.773], [-7.857, -0.905, 5.427], [-4.723, -0.912, 5.429], [-6.287, 1.813, 5.431], [-1.573, 4.545, 5.418], [-3.153, 1.819, 5.425], [-4.724, -0.915, 7.395], [-3.159, 1.822, 7.397], [-6.283, 1.809, 7.4], [-1.573, 4.547, 7.39], [-7.849, -0.904, 7.403], [-1.574, 2.722, 7.923], [-7.851, 2.72, 7.94], [-3.16, 0.0, 7.938], [-6.271, 0.005, 7.989], [-4.731, 2.73, 7.994], [-7.838, 2.706, 9.842], [-1.583, 2.713, 9.819], [-3.173, 0.0, 9.833], [-6.25, 0.003, 9.91], [-4.747, 2.733, 9.907], [-1.595, 4.541, 10.431], [-7.837, -0.909, 10.469], [-3.168, 1.814, 10.513], [-6.294, 1.807, 10.666], [-4.699, -0.922, 10.66], [-0.756, 3.096, 12.608], [-0.683, 0.366, 12.58], [-3.192, -1.03, 12.859], [-6.032, -1.038, 13.269], [-3.044, 1.688, 12.994], [-6.08, 1.693, 13.247], [-4.25, 3.062, 14.764], [-4.253, 0.321, 14.781], [-0.022, 3.049, 14.85], [-0.042, 0.322, 14.859], [-6.069, -1.036, 16.102], [-2.143, 1.684, 15.806], [-6.061, 1.688, 16.09], [-2.146, 4.411, 15.805], [-0.245, 3.051, 17.463], [-4.031, 3.048, 17.429], [-0.243, 0.326, 17.467], [-4.038, 0.324, 17.471], [-2.138, 4.412, 18.799], [-6.068, -1.033, 18.797], [-2.142, 1.684, 18.8], [-6.063, 1.679, 18.824]]}, "structure_relaxed_in_r2scan": {"lattice_angstrom": [[0.0, 5.448, 0.0], [-7.864, -2.724, 0.0], [2.205, 2.849, 35.118]], "species": ["Pt", "Pt", "Pt", "Pt", "Pt", "Pt", "Pt", "Pt", "V", "V", "V", "V", "N", "N", "N", "N", "N", "Ga", "Ga", "Ga", "Ga", "Ga", "N", "N", "N", "N", "N", "Al", "Al", "Al", "Al", "Al", "N", "N", "N", "N", "N", "Ga", "Ga", "Ga", "Ga", "Ga", "N", "N", "N", "N", "N", "Al", "Al", "Al", "Al", "Al", "N", "N", "N", "N", "N", "Ga", "Ga", "Ga", "Ga", "Ga", "N", "N", "N", "N", "N", "Al", "Al", "Al", "Al", "Al", "N", "N", "N", "N", "N", "Ga", "Ga", "Ga", "Ga", "Ga", "N", "N", "N", "N", "N", "Al", "Al", "Al", "Al", "Al", "N", "N", "N", "N", "N", "Ga", "Ga", "Ga", "Ga", "Ga", "Pt", "Pt", "Pt", "Pt", "Pt", "Pt", "V", "V", "V", "V", "Pt", "Pt", "Pt", "Pt", "Pt", "Pt", "Pt", "Pt", "V", "V", "V", "V"], "cartesian_positions_angstrom": [[-6.301, 0.174, -15.027], [-2.345, 2.906, -15.001], [-2.346, 0.18, -14.999], [-6.299, 2.898, -14.967], [-0.397, 4.281, -13.446], [-4.328, 1.563, -13.481], [-4.336, -1.17, -13.466], [-0.36, 1.55, -13.441], [-6.287, 0.298, -12.391], [-2.224, 2.855, -12.368], [-2.498, 0.243, -12.37], [-6.266, 2.859, -12.22], [-1.644, 2.732, -10.523], [-3.077, 0.006, -10.533], [-6.29, 0.011, -10.505], [-4.842, 2.732, -10.494], [-7.739, 2.732, -10.488], [-0.03, 1.801, -9.904], [-4.687, -0.922, -9.906], [-3.253, 1.838, -9.876], [-1.466, 4.563, -9.883], [-6.292, 1.794, -9.703], [-0.002, 1.825, -7.91], [-4.713, -0.903, -7.912], [-3.158, 1.823, -7.914], [-1.562, 4.546, -7.916], [-6.292, 1.798, -7.794], [-3.145, 0.004, -7.336], [-1.572, 2.728, -7.337], [-4.713, 2.735, -7.3], [-6.289, -0.023, -7.293], [-0.008, 0.013, -7.303], [-6.291, -0.011, -5.408], [-3.142, 0.002, -5.439], [-4.712, 2.73, -5.414], [-0.006, 0.005, -5.416], [-1.576, 2.727, -5.44], [-7.87, -0.906, -4.753], [-4.711, -0.905, -4.752], [-6.291, 1.815, -4.762], [-1.576, 4.539, -4.759], [-3.142, 1.816, -4.759], [-7.864, -0.908, -2.798], [-4.718, -0.908, -2.798], [-6.291, 1.816, -2.798], [-1.573, 4.54, -2.798], [-3.145, 1.816, -2.798], [-6.291, 0.0, -2.226], [-3.145, 0.0, -2.226], [-4.718, 2.724, -2.226], [0.0, 0.0, -2.226], [-1.573, 2.724, -2.226], [-6.291, 0.0, -0.334], [-3.145, 0.0, -0.334], [-4.718, 2.724, -0.334], [0.0, 0.0, -0.334], [-1.573, 2.724, -0.334], [-7.864, -0.908, 0.334], [-4.718, -0.908, 0.334], [-6.291, 1.816, 0.334], [-1.573, 4.54, 0.334], [-3.145, 1.816, 0.334], [-7.864, -0.908, 2.3], [-4.718, -0.908, 2.3], [-6.291, 1.816, 2.3], [-1.573, 4.54, 2.3], [-3.145, 1.816, 2.3], [-6.291, 0.0, 2.872], [-3.145, 0.0, 2.872], [-4.718, 2.724, 2.872], [0.0, 0.0, 2.872], [-1.573, 2.724, 2.872], [-6.288, 0.0, 4.76], [-3.15, 0.0, 4.762], [-4.72, 2.724, 4.758], [0.004, 0.001, 4.765], [-1.574, 2.721, 4.766], [-7.856, -0.904, 5.431], [-4.722, -0.914, 5.436], [-6.285, 1.812, 5.436], [-1.575, 4.544, 5.42], [-3.155, 1.817, 5.432], [-4.725, -0.918, 7.39], [-3.159, 1.819, 7.391], [-6.283, 1.812, 7.393], [-1.577, 4.547, 7.376], [-7.85, -0.904, 7.393], [-1.577, 2.723, 7.93], [-7.855, 2.718, 7.942], [-3.164, -0.002, 7.954], [-6.268, 0.007, 7.999], [-4.73, 2.727, 8.017], [-7.843, 2.705, 9.826], [-1.588, 2.714, 9.813], [-3.179, -0.003, 9.836], [-6.239, 0.002, 9.904], [-4.748, 2.721, 9.918], [-1.603, 4.541, 10.436], [-7.831, -0.904, 10.452], [-3.168, 1.805, 10.566], [-6.3, 1.802, 10.701], [-4.701, -0.936, 10.707], [-0.699, 3.078, 12.561], [-0.543, 0.32, 12.519], [-3.181, -1.066, 12.827], [-5.992, -1.054, 13.321], [-2.934, 1.648, 13.016], [-6.016, 1.671, 13.279], [-4.208, 3.021, 14.757], [-4.209, 0.304, 14.788], [-0.02, 3.022, 14.818], [-0.042, 0.318, 14.83], [-6.042, -1.059, 16.105], [-2.119, 1.662, 15.807], [-6.052, 1.664, 16.086], [-2.128, 4.387, 15.788], [-0.234, 3.021, 17.441], [-4.001, 3.028, 17.414], [-0.232, 0.298, 17.444], [-4.008, 0.306, 17.451], [-2.119, 4.392, 18.782], [-6.055, -1.055, 18.774], [-2.125, 1.661, 18.807], [-6.041, 1.663, 18.781]]}}, {"contact_face": "(001)", "contact_strains_percent": [0.1, -3.3], "area_angstrom2": 60.0, "formula": "Al28Ga35N62Pt33V18", "electron_barrier_eV": 1.28, "hole_barrier_eV": 2.9, "interface_energy_J_per_m2": 1.82, "rough_electron_barrier_at_the_opposite_face_eV": 1.28, "k_mesh": [6, 2, 1], "largest_force_eV_per_angstrom": 0.023, "relaxation_settled": true, "thickest_mixed_layer_angstrom": 0.0, "contact_atoms": 51, "contact_atoms_over_3.6_angstrom_from_the_semiconductors": 30, "structure_from_the_learned_potential": {"lattice_angstrom": [[0.0, 5.448, 0.0], [-11.009, -2.724, 0.0], [2.146, 0.036, 35.735]], "species": ["Pt", "Pt", "Pt", "Pt", "Pt", "Pt", "Pt", "Pt", "Pt", "Pt", "Pt", "Pt", "V", "V", "V", "V", "V", "V", "N", "N", "N", "N", "N", "N", "N", "Ga", "Ga", "Ga", "Ga", "Ga", "Ga", "Ga", "N", "N", "N", "N", "N", "N", "N", "Al", "Al", "Al", "Al", "Al", "Al", "Al", "N", "N", "N", "N", "N", "N", "N", "Ga", "Ga", "Ga", "Ga", "Ga", "Ga", "Ga", "N", "N", "N", "N", "N", "N", "N", "Al", "Al", "Al", "Al", "Al", "Al", "Al", "N", "N", "N", "N", "N", "N", "N", "Ga", "Ga", "Ga", "Ga", "Ga", "Ga", "Ga", "N", "N", "N", "N", "N", "N", "N", "Al", "Al", "Al", "Al", "Al", "Al", "Al", "N", "N", "N", "N", "N", "N", "N", "Ga", "Ga", "Ga", "Ga", "Ga", "Ga", "Ga", "Al", "N", "N", "N", "N", "N", "N", "N", "Al", "Al", "Al", "Al", "Al", "Al", "N", "N", "N", "N", "N", "N", "Ga", "Ga", "Ga", "Ga", "Ga", "Ga", "Ga", "Pt", "Pt", "Pt", "Pt", "Pt", "Pt", "Pt", "Pt", "Pt", "V", "V", "V", "V", "V", "V", "Pt", "Pt", "Pt", "Pt", "Pt", "Pt", "Pt", "Pt", "Pt", "Pt", "Pt", "Pt", "V", "V", "V", "V", "V", "V"], "cartesian_positions_angstrom": [[-9.422, 0.145, -15.264], [-5.786, 0.147, -15.265], [-2.098, 2.869, -15.226], [-2.095, 0.145, -15.204], [-5.792, 2.869, -15.244], [-9.425, 2.877, -15.228], [-7.613, 1.528, -13.563], [-0.248, 4.25, -13.565], [-3.908, 1.509, -13.554], [-3.985, 4.232, -13.556], [-7.615, -1.211, -13.506], [-0.245, 1.514, -13.508], [-9.435, 0.234, -12.395], [-5.842, 0.236, -12.395], [-2.034, 2.963, -12.401], [-2.192, 0.066, -12.335], [-5.681, 2.792, -12.323], [-9.438, 2.798, -12.216], [-4.823, 2.73, -10.534], [-3.042, 0.006, -10.537], [-7.965, 2.706, -10.533], [-1.619, 2.722, -10.532], [-6.244, -0.002, -10.527], [-10.908, 2.707, -10.535], [-9.437, -0.011, -10.509], [-7.842, -0.95, -9.898], [-0.023, 1.775, -9.899], [-4.643, -0.908, -9.884], [-3.219, 1.816, -9.885], [-1.471, 4.535, -9.828], [-6.394, 1.811, -9.824], [-9.437, 1.775, -9.718], [-7.858, -0.908, -7.927], [-4.703, -0.901, -7.935], [-3.161, 1.823, -7.936], [-0.006, 1.816, -7.928], [-6.308, 1.818, -7.901], [-1.556, 4.542, -7.903], [-9.436, 1.802, -7.823], [-6.289, -0.004, -7.322], [-1.576, 2.72, -7.323], [-3.141, 0.006, -7.324], [-4.723, 2.73, -7.323], [-9.437, -0.024, -7.296], [-0.002, 0.01, -7.286], [-7.862, 2.734, -7.285], [-9.438, -0.01, -5.425], [-6.289, -0.001, -5.444], [-7.861, 2.728, -5.419], [-3.146, 0.003, -5.446], [-4.72, 2.727, -5.446], [-0.005, 0.004, -5.42], [-1.577, 2.723, -5.445], [-11.015, -0.905, -4.745], [-7.86, -0.905, -4.744], [-9.437, 1.814, -4.75], [-4.717, -0.906, -4.754], [-6.287, 1.815, -4.751], [-1.578, 4.539, -4.752], [-3.148, 1.818, -4.755], [-11.009, -0.908, -2.798], [-7.864, -0.908, -2.798], [-9.436, 1.816, -2.798], [-4.718, -0.908, -2.798], [-6.291, 1.816, -2.798], [-1.573, 4.54, -2.798], [-3.145, 1.816, -2.798], [-9.436, 0.0, -2.226], [-6.291, 0.0, -2.226], [-7.864, 2.724, -2.226], [-3.145, 0.0, -2.226], [-4.718, 2.724, -2.226], [0.0, 0.0, -2.226], [-1.573, 2.724, -2.226], [-9.436, 0.0, -0.334], [-6.291, 0.0, -0.334], [-7.864, 2.724, -0.334], [-3.145, 0.0, -0.334], [-4.718, 2.724, -0.334], [0.0, 0.0, -0.334], [-1.573, 2.724, -0.334], [-11.009, -0.908, 0.334], [-7.864, -0.908, 0.334], [-9.436, 1.816, 0.334], [-4.718, -0.908, 0.334], [-6.291, 1.816, 0.334], [-1.573, 4.54, 0.334], [-3.145, 1.816, 0.334], [-11.009, -0.908, 2.3], [-7.864, -0.908, 2.3], [-9.436, 1.816, 2.3], [-4.718, -0.908, 2.3], [-6.291, 1.816, 2.3], [-1.573, 4.54, 2.3], [-3.145, 1.816, 2.3], [-9.436, 0.0, 2.872], [-6.291, 0.0, 2.872], [-7.864, 2.724, 2.872], [-3.145, 0.0, 2.872], [-4.718, 2.724, 2.872], [0.0, 0.0, 2.872], [-1.573, 2.724, 2.872], [-9.424, -0.003, 4.767], [-6.302, 0.0, 4.775], [-7.849, 2.73, 4.766], [-3.164, 0.005, 4.767], [-4.716, 2.724, 4.776], [0.002, 0.004, 4.863], [-1.583, 2.718, 4.764], [-11.006, -0.845, 5.399], [-7.857, -0.917, 5.445], [-9.373, 1.795, 5.395], [-4.736, -0.909, 5.428], [-6.285, 1.813, 5.432], [-1.63, 4.52, 5.379], [-3.155, 1.812, 5.435], [-11.005, -2.723, 7.442], [-7.882, -0.917, 7.408], [-3.128, 1.814, 7.402], [-1.58, 4.53, 7.383], [-6.308, 1.814, 7.398], [-4.72, -0.908, 7.396], [-9.422, 1.805, 7.409], [-11.003, -0.882, 7.431], [-4.724, 2.713, 7.94], [-6.308, -0.005, 7.962], [-3.148, -0.002, 7.965], [-1.583, 2.735, 8.009], [-7.861, 2.731, 8.02], [-9.411, 0.006, 8.034], [-4.716, 2.687, 9.819], [-6.338, -0.019, 9.843], [-3.136, -0.031, 9.844], [-1.58, 2.752, 9.899], [-7.858, 2.721, 9.908], [-9.398, 0.02, 9.926], [-4.772, -0.94, 10.456], [-6.273, 1.788, 10.551], [-10.998, -0.75, 10.629], [-3.135, 1.77, 10.565], [-7.851, -0.952, 10.726], [-1.769, 4.462, 10.822], [-9.231, 1.736, 10.816], [-10.995, -2.628, 12.019], [-4.105, 2.986, 12.627], [-4.09, 0.272, 12.632], [-6.42, -1.124, 12.935], [-6.342, 1.593, 13.05], [-9.111, -1.172, 13.355], [-9.071, 1.532, 13.418], [-1.801, 1.56, 13.467], [-1.841, 4.255, 13.48], [-10.945, -2.54, 14.741], [-10.937, 0.19, 14.739], [-7.398, 2.947, 14.924], [-7.382, 0.175, 14.961], [-3.558, 2.903, 15.021], [-3.542, 0.18, 15.024], [-1.707, 4.269, 16.223], [-5.476, -1.173, 16.073], [-9.213, -1.172, 16.193], [-1.71, 1.549, 16.223], [-5.489, 1.553, 16.049], [-9.198, 1.554, 16.196], [-3.642, 0.19, 17.748], [-7.294, 0.187, 17.748], [-10.95, 0.19, 17.842], [-3.641, 2.912, 17.762], [-7.295, 2.913, 17.759], [-10.953, -2.537, 17.858], [-5.47, 1.551, 19.104], [-9.109, 1.551, 19.141], [-1.802, 4.271, 19.131], [-5.46, -1.18, 19.108], [-9.117, -1.179, 19.143], [-1.801, 1.549, 19.124]]}, "structure_relaxed_in_r2scan": {"lattice_angstrom": [[0.0, 5.448, 0.0], [-11.009, -2.724, 0.0], [2.132, -0.005, 35.655]], "species": ["Pt", "Pt", "Pt", "Pt", "Pt", "Pt", "Pt", "Pt", "Pt", "Pt", "Pt", "Pt", "V", "V", "V", "V", "V", "V", "N", "N", "N", "N", "N", "N", "N", "Ga", "Ga", "Ga", "Ga", "Ga", "Ga", "Ga", "N", "N", "N", "N", "N", "N", "N", "Al", "Al", "Al", "Al", "Al", "Al", "Al", "N", "N", "N", "N", "N", "N", "N", "Ga", "Ga", "Ga", "Ga", "Ga", "Ga", "Ga", "N", "N", "N", "N", "N", "N", "N", "Al", "Al", "Al", "Al", "Al", "Al", "Al", "N", "N", "N", "N", "N", "N", "N", "Ga", "Ga", "Ga", "Ga", "Ga", "Ga", "Ga", "N", "N", "N", "N", "N", "N", "N", "Al", "Al", "Al", "Al", "Al", "Al", "Al", "N", "N", "N", "N", "N", "N", "N", "Ga", "Ga", "Ga", "Ga", "Ga", "Ga", "Ga", "Al", "N", "N", "N", "N", "N", "N", "N", "Al", "Al", "Al", "Al", "Al", "Al", "N", "N", "N", "N", "N", "N", "Ga", "Ga", "Ga", "Ga", "Ga", "Ga", "Ga", "Pt", "Pt", "Pt", "Pt", "Pt", "Pt", "Pt", "Pt", "Pt", "V", "V", "V", "V", "V", "V", "Pt", "Pt", "Pt", "Pt", "Pt", "Pt", "Pt", "Pt", "Pt", "Pt", "Pt", "Pt", "V", "V", "V", "V", "V", "V"], "cartesian_positions_angstrom": [[-9.396, 0.2, -15.235], [-5.787, 0.195, -15.232], [-2.084, 2.918, -15.157], [-2.081, 0.194, -15.141], [-5.795, 2.918, -15.229], [-9.404, 2.931, -15.23], [-7.612, 1.579, -13.568], [-0.21, 4.301, -13.566], [-3.917, 1.549, -13.544], [-3.975, 4.273, -13.547], [-7.608, -1.163, -13.515], [-0.208, 1.565, -13.518], [-9.415, 0.301, -12.38], [-5.863, 0.269, -12.399], [-2.002, 3.007, -12.413], [-2.172, 0.113, -12.355], [-5.672, 2.832, -12.34], [-9.409, 2.853, -12.211], [-4.841, 2.744, -10.511], [-3.023, 0.018, -10.52], [-7.968, 2.722, -10.497], [-1.626, 2.728, -10.526], [-6.235, 0.007, -10.516], [-10.909, 2.722, -10.503], [-9.434, -0.006, -10.489], [-7.834, -0.933, -9.896], [-0.029, 1.79, -9.903], [-4.628, -0.893, -9.897], [-3.231, 1.828, -9.902], [-1.471, 4.542, -9.837], [-6.395, 1.82, -9.831], [-9.441, 1.782, -9.724], [-7.858, -0.908, -7.9], [-4.704, -0.899, -7.918], [-3.16, 1.822, -7.92], [-0.006, 1.818, -7.903], [-6.307, 1.815, -7.881], [-1.556, 4.537, -7.884], [-9.438, 1.8, -7.805], [-6.288, -0.004, -7.326], [-1.577, 2.719, -7.328], [-3.14, 0.006, -7.335], [-4.722, 2.732, -7.334], [-9.437, -0.022, -7.298], [-0.003, 0.009, -7.297], [-7.863, 2.731, -7.295], [-9.437, -0.011, -5.409], [-6.287, -0.002, -5.429], [-7.861, 2.727, -5.408], [-3.145, 0.003, -5.436], [-4.719, 2.726, -5.435], [-0.004, 0.002, -5.41], [-1.577, 2.722, -5.43], [-11.015, -0.907, -4.754], [-7.858, -0.907, -4.753], [-9.437, 1.813, -4.76], [-4.715, -0.908, -4.764], [-6.287, 1.815, -4.762], [-1.577, 4.538, -4.762], [-3.148, 1.816, -4.765], [-11.009, -0.908, -2.798], [-7.864, -0.908, -2.798], [-9.436, 1.816, -2.798], [-4.718, -0.908, -2.798], [-6.291, 1.816, -2.798], [-1.573, 4.54, -2.798], [-3.145, 1.816, -2.798], [-9.436, 0.0, -2.226], [-6.291, 0.0, -2.226], [-7.864, 2.724, -2.226], [-3.145, 0.0, -2.226], [-4.718, 2.724, -2.226], [0.0, 0.0, -2.226], [-1.573, 2.724, -2.226], [-9.436, 0.0, -0.334], [-6.291, 0.0, -0.334], [-7.864, 2.724, -0.334], [-3.145, 0.0, -0.334], [-4.718, 2.724, -0.334], [0.0, 0.0, -0.334], [-1.573, 2.724, -0.334], [-11.009, -0.908, 0.334], [-7.864, -0.908, 0.334], [-9.436, 1.816, 0.334], [-4.718, -0.908, 0.334], [-6.291, 1.816, 0.334], [-1.573, 4.54, 0.334], [-3.145, 1.816, 0.334], [-11.009, -0.908, 2.3], [-7.864, -0.908, 2.3], [-9.436, 1.816, 2.3], [-4.718, -0.908, 2.3], [-6.291, 1.816, 2.3], [-1.573, 4.54, 2.3], [-3.145, 1.816, 2.3], [-9.436, 0.0, 2.872], [-6.291, 0.0, 2.872], [-7.864, 2.724, 2.872], [-3.145, 0.0, 2.872], [-4.718, 2.724, 2.872], [0.0, 0.0, 2.872], [-1.573, 2.724, 2.872], [-9.435, 0.004, 4.77], [-6.298, -0.002, 4.76], [-7.866, 2.723, 4.761], [-3.147, -0.002, 4.762], [-4.722, 2.721, 4.762], [0.006, 0.006, 4.777], [-1.567, 2.724, 4.766], [-11.002, -0.896, 5.431], [-7.863, -0.915, 5.44], [-9.422, 1.815, 5.434], [-4.728, -0.909, 5.426], [-6.298, 1.812, 5.434], [-1.576, 4.541, 5.411], [-3.148, 1.816, 5.421], [-11.004, -2.719, 7.854], [-7.874, -0.919, 7.386], [-3.136, 1.817, 7.369], [-1.56, 4.548, 7.383], [-6.308, 1.809, 7.383], [-4.725, -0.911, 7.376], [-9.436, 1.82, 7.418], [-11.0, -0.896, 7.423], [-4.725, 2.708, 7.938], [-6.314, -0.008, 7.978], [-3.151, -0.001, 7.948], [-1.586, 2.738, 7.982], [-7.855, 2.732, 8.033], [-9.401, 0.004, 8.023], [-4.722, 2.669, 9.804], [-6.352, -0.033, 9.85], [-3.15, -0.039, 9.809], [-1.585, 2.746, 9.85], [-7.838, 2.714, 9.908], [-9.382, 0.005, 9.893], [-4.782, -0.956, 10.438], [-6.277, 1.767, 10.599], [-10.995, -0.814, 10.505], [-3.118, 1.762, 10.535], [-7.866, -0.977, 10.79], [-1.757, 4.454, 10.789], [-9.242, 1.722, 10.778], [-10.98, -2.609, 11.976], [-4.081, 2.964, 12.547], [-4.035, 0.243, 12.551], [-6.365, -1.127, 12.954], [-6.275, 1.576, 13.082], [-9.049, -1.178, 13.307], [-9.028, 1.528, 13.356], [-1.81, 1.557, 13.408], [-1.833, 4.251, 13.42], [-10.921, -2.539, 14.579], [-10.916, 0.184, 14.59], [-7.402, 2.939, 14.914], [-7.4, 0.185, 14.961], [-3.537, 2.914, 14.969], [-3.533, 0.189, 14.983], [-1.653, 4.274, 16.139], [-5.479, -1.17, 16.036], [-9.26, -1.168, 16.122], [-1.654, 1.553, 16.142], [-5.478, 1.554, 16.016], [-9.256, 1.559, 16.124], [-3.612, 0.196, 17.674], [-7.32, 0.189, 17.67], [-10.956, 0.193, 17.822], [-3.613, 2.918, 17.682], [-7.314, 2.91, 17.676], [-10.961, -2.532, 17.844], [-5.466, 1.555, 19.01], [-9.111, 1.556, 19.1], [-1.804, 4.278, 19.095], [-5.461, -1.171, 19.006], [-9.117, -1.173, 19.1], [-1.801, 1.553, 19.087]]}}, {"contact_face": "(013)", "contact_strains_percent": [2.0, 1.9], "area_angstrom2": 60.0, "formula": "Al28Ga35N63Pt36V18", "electron_barrier_eV": 1.77, "hole_barrier_eV": 2.42, "interface_energy_J_per_m2": 1.8, "rough_electron_barrier_at_the_opposite_face_eV": 1.94, "k_mesh": [4, 4, 1], "largest_force_eV_per_angstrom": 0.091, "relaxation_settled": true, "thickest_mixed_layer_angstrom": 2.6, "contact_atoms": 54, "contact_atoms_over_3.6_angstrom_from_the_semiconductors": 33, "structure_from_the_learned_potential": {"lattice_angstrom": [[-1.573, 8.172, 0.0], [-6.291, -5.448, 0.0], [2.742, 0.106, 36.843]], "species": ["V", "V", "V", "Pt", "Pt", "Pt", "Pt", "Pt", "Pt", "Pt", "Pt", "Pt", "Pt", "Pt", "V", "Pt", "V", "V", "N", "N", "N", "N", "N", "N", "N", "Ga", "Ga", "Ga", "Ga", "Ga", "Ga", "Ga", "N", "N", "N", "N", "N", "N", "N", "Al", "Al", "Al", "Al", "Al", "Al", "Al", "N", "N", "N", "N", "N", "N", "N", "Ga", "Ga", "Ga", "Ga", "Ga", "Ga", "Ga", "N", "N", "N", "N", "N", "N", "N", "Al", "Al", "Al", "Al", "Al", "Al", "Al", "N", "N", "N", "N", "N", "N", "N", "Ga", "Ga", "Ga", "Ga", "Ga", "Ga", "Ga", "N", "N", "N", "N", "N", "N", "N", "Al", "Al", "Al", "Al", "Al", "Al", "Al", "N", "N", "N", "N", "N", "N", "N", "Ga", "Ga", "Ga", "Ga", "Ga", "Ga", "Ga", "Al", "N", "N", "N", "N", "N", "N", "N", "Al", "Al", "Al", "Al", "Al", "Al", "N", "N", "N", "N", "Ga", "N", "N", "Ga", "Ga", "V", "Ga", "Ga", "Ga", "N", "Pt", "Pt", "Pt", "V", "Pt", "Ga", "Pt", "Pt", "V", "Pt", "Pt", "Pt", "V", "V", "Pt", "Pt", "Pt", "V", "Pt", "Pt", "Pt", "V", "V", "V", "Pt", "Pt", "Pt", "Pt", "Pt", "Pt", "V", "V", "V", "Pt", "Pt", "Pt"], "cartesian_positions_angstrom": [[-2.218, 0.135, -15.184], [-3.281, 5.636, -15.177], [-2.808, 3.108, -15.126], [-7.506, 2.035, -15.018], [-0.762, 4.771, -14.933], [-0.246, 2.03, -14.821], [-4.226, -1.559, -14.86], [-5.302, 3.928, -14.745], [-4.774, 1.151, -14.678], [-2.493, 1.631, -13.143], [-1.8, -1.146, -13.07], [-2.967, 4.389, -12.878], [-7.488, 3.03, -12.511], [-6.414, 0.207, -12.495], [-5.022, 2.65, -12.489], [-4.558, -2.735, -12.497], [-4.0, -0.231, -12.376], [-0.728, 3.106, -12.304], [-3.259, -0.024, -10.597], [-1.462, 2.752, -10.56], [-4.73, 2.713, -10.594], [-3.145, 5.388, -10.574], [-0.005, 0.021, -10.463], [-6.316, 0.017, -10.394], [-4.707, -2.721, -10.391], [-1.6, -0.955, -9.99], [-3.11, 1.824, -9.98], [-4.685, 4.547, -9.878], [-1.612, 4.58, -9.825], [-6.312, 1.827, -9.821], [-6.253, -3.66, -9.773], [-4.777, -0.927, -9.748], [-3.133, 1.819, -7.992], [-1.582, -0.909, -7.969], [-4.717, 4.527, -7.906], [-6.287, 1.82, -7.879], [-1.576, 4.539, -7.879], [-6.293, -3.632, -7.852], [-4.721, -0.908, -7.84], [-3.128, 0.008, -7.339], [-3.156, 5.457, -7.328], [-4.705, 2.72, -7.328], [-0.016, -0.013, -7.314], [-1.582, 2.726, -7.313], [-4.706, -2.738, -7.284], [-6.3, 0.005, -7.284], [-4.715, -2.728, -5.411], [-6.294, 0.001, -5.411], [-3.14, 0.008, -5.449], [-4.71, 2.719, -5.441], [-0.007, -0.005, -5.431], [-1.582, 2.724, -5.432], [-3.15, 5.455, -5.439], [-6.296, -3.634, -4.756], [-1.58, 4.542, -4.755], [-4.712, -0.904, -4.756], [-6.29, 1.821, -4.756], [-1.577, -0.907, -4.754], [-3.146, 1.814, -4.751], [-4.712, 4.536, -4.754], [-6.291, -3.632, -2.798], [-1.573, 4.54, -2.798], [-4.718, -0.908, -2.798], [-6.291, 1.816, -2.798], [-1.573, -0.908, -2.798], [-3.145, 1.816, -2.798], [-4.718, 4.54, -2.798], [-4.718, -2.724, -2.226], [-6.291, 0.0, -2.226], [-3.145, 0.0, -2.226], [-4.718, 2.724, -2.226], [0.0, 0.0, -2.226], [-1.573, 2.724, -2.226], [-3.145, 5.448, -2.226], [-4.718, -2.724, -0.334], [-6.291, 0.0, -0.334], [-3.145, 0.0, -0.334], [-4.718, 2.724, -0.334], [0.0, 0.0, -0.334], [-1.573, 2.724, -0.334], [-3.145, 5.448, -0.334], [-6.291, -3.632, 0.334], [-1.573, 4.54, 0.334], [-4.718, -0.908, 0.334], [-6.291, 1.816, 0.334], [-1.573, -0.908, 0.334], [-3.145, 1.816, 0.334], [-4.718, 4.54, 0.334], [-6.291, -3.632, 2.3], [-1.573, 4.54, 2.3], [-4.718, -0.908, 2.3], [-6.291, 1.816, 2.3], [-1.573, -0.908, 2.3], [-3.145, 1.816, 2.3], [-4.718, 4.54, 2.3], [-4.718, -2.724, 2.872], [-6.291, 0.0, 2.872], [-3.145, 0.0, 2.872], [-4.718, 2.724, 2.872], [0.0, 0.0, 2.872], [-1.573, 2.724, 2.872], [-3.145, 5.448, 2.872], [-4.72, -2.726, 4.772], [-6.294, -0.004, 4.773], [-3.151, 0.002, 4.77], [-4.715, 2.731, 4.774], [-0.001, 0.006, 4.773], [-1.575, 2.727, 4.773], [-3.147, 5.443, 4.771], [-6.294, -3.622, 5.428], [-1.577, 4.54, 5.434], [-4.719, -0.913, 5.423], [-6.286, 1.816, 5.41], [-1.576, -0.913, 5.4], [-3.145, 1.82, 5.425], [-4.72, 4.547, 5.438], [-3.134, 5.458, 7.973], [-1.576, -0.917, 7.374], [-4.709, -0.922, 7.394], [-6.288, 1.817, 7.377], [-4.711, 4.557, 7.424], [-1.576, 4.54, 7.418], [-3.149, 1.813, 7.401], [-6.302, -3.621, 7.41], [-1.575, 8.17, 7.881], [-3.146, -0.007, 7.918], [-6.272, -0.004, 7.946], [-1.592, 2.728, 7.989], [-4.721, 2.733, 7.95], [-4.726, -2.726, 8.001], [-6.225, 0.001, 9.816], [-1.642, 8.138, 9.785], [-4.733, 2.753, 9.83], [-3.073, -0.037, 9.846], [-6.378, -3.652, 10.584], [-1.629, 2.743, 9.91], [-4.763, -2.761, 9.912], [-6.25, 1.79, 10.543], [-3.216, 1.859, 10.639], [-1.565, -0.835, 10.481], [-1.452, 4.552, 10.644], [-4.734, -0.945, 10.713], [-4.741, 4.556, 10.635], [-3.101, 5.541, 9.951], [-6.322, -1.063, 12.833], [-1.305, 0.062, 12.766], [-3.967, 0.936, 12.916], [-2.42, 5.508, 13.197], [-6.606, 1.754, 12.943], [-5.424, -3.697, 13.084], [-3.459, -1.802, 12.939], [-4.369, 3.698, 12.97], [-1.933, 2.688, 13.168], [-1.88, -1.503, 15.213], [-2.881, 3.91, 15.241], [-2.397, 1.196, 15.214], [-4.449, -0.598, 15.177], [-4.951, 2.065, 15.19], [-7.056, 0.278, 15.243], [-6.486, -2.464, 15.206], [-5.93, -5.15, 15.26], [-3.811, -3.313, 15.288], [-5.394, 0.603, 17.323], [-4.889, -2.121, 17.341], [-5.904, 3.341, 17.357], [-0.678, 1.538, 17.454], [-1.722, 6.989, 17.447], [-1.186, 4.196, 17.473], [-3.8, 5.176, 17.526], [-3.263, 2.422, 17.559], [-2.747, -0.29, 17.55], [-2.168, 5.46, 19.638], [-1.688, 2.739, 19.727], [-1.142, 0.023, 19.679], [-3.699, 0.893, 19.718], [-3.176, -1.811, 19.772], [-4.252, 3.694, 19.71], [-5.24, -3.594, 19.686], [-6.281, 1.843, 19.605], [-5.744, -0.878, 19.618]]}, "structure_relaxed_in_r2scan": {"lattice_angstrom": [[-1.573, 8.172, 0.0], [-6.291, -5.448, 0.0], [2.693, 0.138, 36.819]], "species": ["V", "V", "V", "Pt", "Pt", "Pt", "Pt", "Pt", "Pt", "Pt", "Pt", "Pt", "Pt", "Pt", "V", "Pt", "V", "V", "N", "N", "N", "N", "N", "N", "N", "Ga", "Ga", "Ga", "Ga", "Ga", "Ga", "Ga", "N", "N", "N", "N", "N", "N", "N", "Al", "Al", "Al", "Al", "Al", "Al", "Al", "N", "N", "N", "N", "N", "N", "N", "Ga", "Ga", "Ga", "Ga", "Ga", "Ga", "Ga", "N", "N", "N", "N", "N", "N", "N", "Al", "Al", "Al", "Al", "Al", "Al", "Al", "N", "N", "N", "N", "N", "N", "N", "Ga", "Ga", "Ga", "Ga", "Ga", "Ga", "Ga", "N", "N", "N", "N", "N", "N", "N", "Al", "Al", "Al", "Al", "Al", "Al", "Al", "N", "N", "N", "N", "N", "N", "N", "Ga", "Ga", "Ga", "Ga", "Ga", "Ga", "Ga", "Al", "N", "N", "N", "N", "N", "N", "N", "Al", "Al", "Al", "Al", "Al", "Al", "N", "N", "N", "N", "Ga", "N", "N", "Ga", "Ga", "V", "Ga", "Ga", "Ga", "N", "Pt", "Pt", "Pt", "V", "Pt", "Ga", "Pt", "Pt", "V", "Pt", "Pt", "Pt", "V", "V", "Pt", "Pt", "Pt", "V", "Pt", "Pt", "Pt", "V", "V", "V", "Pt", "Pt", "Pt", "Pt", "Pt", "Pt", "V", "V", "V", "Pt", "Pt", "Pt"], "cartesian_positions_angstrom": [[-2.164, 0.099, -15.146], [-3.262, 5.576, -15.168], [-2.792, 3.069, -15.122], [-7.458, 1.978, -14.982], [-0.743, 4.716, -14.873], [-0.24, 1.989, -14.764], [-4.175, -1.56, -14.88], [-5.289, 3.912, -14.751], [-4.716, 1.158, -14.677], [-2.492, 1.612, -13.103], [-1.772, -1.228, -13.039], [-2.942, 4.324, -12.884], [-7.604, 3.184, -12.526], [-6.279, 0.202, -12.499], [-5.068, 2.64, -12.503], [-4.417, -2.78, -12.56], [-3.948, -0.256, -12.367], [-0.677, 3.063, -12.295], [-3.256, -0.024, -10.576], [-1.481, 2.755, -10.544], [-4.74, 2.717, -10.6], [-3.148, 5.404, -10.531], [-0.014, 0.024, -10.454], [-6.306, 0.019, -10.387], [-4.72, -2.714, -10.42], [-1.598, -0.947, -9.972], [-3.12, 1.828, -9.971], [-4.7, 4.551, -9.901], [-1.608, 4.584, -9.84], [-6.32, 1.83, -9.837], [-6.259, -3.656, -9.784], [-4.776, -0.932, -9.751], [-3.142, 1.822, -7.961], [-1.585, -0.904, -7.94], [-4.724, 4.529, -7.898], [-6.291, 1.824, -7.869], [-1.575, 4.541, -7.868], [-6.294, -3.624, -7.844], [-4.72, -0.907, -7.828], [-3.133, 0.012, -7.335], [-3.158, 5.454, -7.34], [-4.712, 2.725, -7.33], [-0.016, -0.007, -7.321], [-1.584, 2.73, -7.318], [-4.708, -2.736, -7.292], [-6.3, 0.007, -7.294], [-4.716, -2.728, -5.404], [-6.294, 0.002, -5.406], [-3.142, 0.008, -5.433], [-4.713, 2.721, -5.429], [-0.006, -0.003, -5.423], [-1.581, 2.724, -5.422], [-3.151, 5.454, -5.432], [-6.297, -3.633, -4.762], [-1.581, 4.543, -4.763], [-4.715, -0.905, -4.763], [-6.291, 1.821, -4.762], [-1.576, -0.908, -4.762], [-3.147, 1.816, -4.757], [-4.713, 4.537, -4.761], [-6.291, -3.632, -2.798], [-1.573, 4.54, -2.798], [-4.718, -0.908, -2.798], [-6.291, 1.816, -2.798], [-1.573, -0.908, -2.798], [-3.145, 1.816, -2.798], [-4.718, 4.54, -2.798], [-4.718, -2.724, -2.226], [-6.291, 0.0, -2.226], [-3.145, 0.0, -2.226], [-4.718, 2.724, -2.226], [0.0, 0.0, -2.226], [-1.573, 2.724, -2.226], [-3.145, 5.448, -2.226], [-4.718, -2.724, -0.334], [-6.291, 0.0, -0.334], [-3.145, 0.0, -0.334], [-4.718, 2.724, -0.334], [0.0, 0.0, -0.334], [-1.573, 2.724, -0.334], [-3.145, 5.448, -0.334], [-6.291, -3.632, 0.334], [-1.573, 4.54, 0.334], [-4.718, -0.908, 0.334], [-6.291, 1.816, 0.334], [-1.573, -0.908, 0.334], [-3.145, 1.816, 0.334], [-4.718, 4.54, 0.334], [-6.291, -3.632, 2.3], [-1.573, 4.54, 2.3], [-4.718, -0.908, 2.3], [-6.291, 1.816, 2.3], [-1.573, -0.908, 2.3], [-3.145, 1.816, 2.3], [-4.718, 4.54, 2.3], [-4.718, -2.724, 2.872], [-6.291, 0.0, 2.872], [-3.145, 0.0, 2.872], [-4.718, 2.724, 2.872], [0.0, 0.0, 2.872], [-1.573, 2.724, 2.872], [-3.145, 5.448, 2.872], [-4.713, -2.732, 4.765], [-6.289, -0.009, 4.767], [-3.145, -0.003, 4.761], [-4.711, 2.727, 4.768], [0.002, 0.002, 4.765], [-1.569, 2.723, 4.767], [-3.141, 5.439, 4.762], [-6.288, -3.628, 5.436], [-1.573, 4.536, 5.442], [-4.713, -0.92, 5.428], [-6.284, 1.812, 5.416], [-1.572, -0.918, 5.411], [-3.14, 1.812, 5.429], [-4.713, 4.543, 5.445], [-3.126, 5.451, 7.996], [-1.566, -0.924, 7.365], [-4.701, -0.93, 7.384], [-6.283, 1.811, 7.368], [-4.701, 4.55, 7.414], [-1.57, 4.532, 7.411], [-3.14, 1.8, 7.389], [-6.291, -3.631, 7.403], [-1.567, 8.161, 7.902], [-3.137, -0.018, 7.937], [-6.262, -0.011, 7.956], [-1.583, 2.716, 7.999], [-4.711, 2.722, 7.959], [-4.714, -2.734, 8.015], [-6.205, -0.006, 9.81], [-1.621, 8.13, 9.796], [-4.714, 2.736, 9.817], [-3.058, -0.07, 9.842], [-6.353, -3.65, 10.596], [-1.617, 2.721, 9.898], [-4.737, -2.768, 9.912], [-6.226, 1.781, 10.559], [-3.206, 1.83, 10.664], [-1.545, -0.83, 10.49], [-1.441, 4.534, 10.642], [-4.733, -0.952, 10.758], [-4.716, 4.528, 10.67], [-3.084, 5.538, 9.954], [-6.457, -1.05, 12.825], [-1.339, 0.059, 12.762], [-3.971, 0.976, 12.936], [-2.482, 5.588, 13.229], [-6.61, 1.772, 12.957], [-5.444, -3.674, 13.114], [-3.53, -1.747, 12.958], [-4.393, 3.755, 13.017], [-1.976, 2.662, 13.2], [-1.916, -1.486, 15.234], [-2.902, 3.92, 15.232], [-2.42, 1.192, 15.221], [-4.492, -0.567, 15.214], [-4.976, 2.068, 15.184], [-7.108, 0.308, 15.247], [-6.521, -2.434, 15.213], [-5.934, -5.123, 15.244], [-3.836, -3.277, 15.325], [-5.424, 0.595, 17.324], [-4.943, -2.116, 17.352], [-5.932, 3.361, 17.37], [-0.699, 1.541, 17.449], [-1.734, 6.99, 17.457], [-1.207, 4.244, 17.481], [-3.833, 5.2, 17.53], [-3.282, 2.435, 17.567], [-2.756, -0.268, 17.574], [-2.172, 5.464, 19.634], [-1.691, 2.75, 19.723], [-1.107, 0.043, 19.665], [-3.689, 0.898, 19.763], [-3.159, -1.762, 19.824], [-4.264, 3.688, 19.715], [-5.228, -3.584, 19.704], [-6.267, 1.844, 19.613], [-5.731, -0.863, 19.633]]}}, {"contact_face": "(011)", "contact_strains_percent": [4.5, -1.6], "area_angstrom2": 51.4, "formula": "Al24Ga30N54Pt31V16", "electron_barrier_eV": 2.29, "hole_barrier_eV": 1.89, "interface_energy_J_per_m2": 1.85, "rough_electron_barrier_at_the_opposite_face_eV": 1.61, "k_mesh": [4, 4, 1], "largest_force_eV_per_angstrom": 0.098, "relaxation_settled": true, "thickest_mixed_layer_angstrom": 0.0, "contact_atoms": 47, "contact_atoms_over_3.6_angstrom_from_the_semiconductors": 32, "structure_from_the_learned_potential": {"lattice_angstrom": [[-6.291, 0.0, 0.0], [1.573, -8.172, 0.0], [-3.549, 3.796, 36.928]], "species": ["Pt", "Pt", "Pt", "Pt", "Pt", "Pt", "Pt", "Pt", "V", "V", "V", "V", "N", "N", "N", "N", "N", "N", "Ga", "Ga", "Ga", "Ga", "Ga", "Ga", "N", "N", "N", "N", "N", "N", "Al", "Al", "Al", "Al", "Al", "Al", "N", "N", "N", "N", "N", "N", "Ga", "Ga", "Ga", "Ga", "Ga", "Ga", "N", "N", "N", "N", "N", "N", "Al", "Al", "Al", "Al", "Al", "Al", "N", "N", "N", "N", "N", "N", "Ga", "Ga", "Ga", "Ga", "Ga", "Ga", "N", "N", "N", "N", "N", "N", "Al", "Al", "Al", "Al", "Al", "Al", "N", "N", "N", "N", "N", "N", "Ga", "Ga", "Ga", "Ga", "Ga", "Ga", "N", "N", "N", "N", "N", "N", "Al", "Al", "Al", "Al", "Al", "Al", "N", "N", "N", "N", "N", "N", "Ga", "Ga", "Ga", "Ga", "Ga", "Ga", "Pt", "Pt", "Pt", "Pt", "Pt", "Pt", "Pt", "V", "V", "V", "V", "Pt", "Pt", "Pt", "Pt", "Pt", "Pt", "Pt", "Pt", "V", "V", "V", "V", "Pt", "Pt", "Pt", "Pt", "Pt", "Pt", "Pt", "Pt", "V", "V", "V", "V"], "cartesian_positions_angstrom": [[-2.752, -7.546, -14.442], [-0.267, -3.49, -14.46], [-2.271, -1.401, -14.362], [-4.685, -5.547, -14.346], [-2.841, -3.833, -13.299], [-4.805, -1.796, -13.21], [-0.895, -5.843, -13.21], [1.072, -8.003, -12.921], [-1.484, -8.131, -12.362], [-3.226, -6.12, -12.305], [-0.938, -2.4, -12.292], [-5.415, -4.144, -12.16], [1.534, -8.149, -10.564], [-3.143, -5.511, -10.509], [-4.784, -2.834, -10.545], [-3.155, -0.015, -10.497], [0.085, -5.327, -10.524], [-1.553, -2.702, -10.488], [-4.783, -0.961, -9.966], [-3.155, -3.639, -9.931], [-1.481, -6.307, -9.908], [-4.75, -6.379, -9.822], [-1.556, -0.881, -9.813], [-0.032, -3.614, -9.679], [-4.726, -0.922, -7.967], [-1.55, -6.348, -7.949], [-3.142, -3.633, -7.944], [-1.577, -0.907, -7.889], [-4.715, -6.361, -7.886], [-0.014, -3.626, -7.796], [-1.591, -8.169, -7.346], [-3.133, -5.444, -7.336], [-6.279, -0.011, -7.313], [-4.701, -2.715, -7.309], [0.005, -5.463, -7.279], [-1.6, -2.719, -7.281], [-3.141, -5.447, -5.45], [-4.711, -2.72, -5.432], [-0.0, -5.454, -5.414], [-1.584, -2.719, -5.414], [-1.582, -8.168, -5.457], [0.003, -0.005, -5.435], [-4.711, -6.359, -4.753], [0.0, -3.628, -4.752], [-1.577, -6.359, -4.751], [-3.149, -3.637, -4.745], [-4.716, -0.907, -4.75], [-1.58, -0.899, -4.754], [-4.718, -6.356, -2.798], [0.0, -3.632, -2.798], [-1.573, -6.356, -2.798], [-3.145, -3.632, -2.798], [-4.718, -0.908, -2.798], [-1.573, -0.908, -2.798], [-3.145, -5.448, -2.226], [-4.718, -2.724, -2.226], [0.0, -5.448, -2.226], [-1.573, -2.724, -2.226], [-1.573, -8.172, -2.226], [0.0, 0.0, -2.226], [-3.145, -5.448, -0.334], [-4.718, -2.724, -0.334], [0.0, -5.448, -0.334], [-1.573, -2.724, -0.334], [-1.573, -8.172, -0.334], [0.0, 0.0, -0.334], [-4.718, -6.356, 0.334], [0.0, -3.632, 0.334], [-1.573, -6.356, 0.334], [-3.145, -3.632, 0.334], [-4.718, -0.908, 0.334], [-1.573, -0.908, 0.334], [-4.718, -6.356, 2.3], [0.0, -3.632, 2.3], [-1.573, -6.356, 2.3], [-3.145, -3.632, 2.3], [-4.718, -0.908, 2.3], [-1.573, -0.908, 2.3], [-3.145, -5.448, 2.872], [-4.718, -2.724, 2.872], [0.0, -5.448, 2.872], [-1.573, -2.724, 2.872], [-1.573, -8.172, 2.872], [0.0, 0.0, 2.872], [-3.146, -5.448, 4.766], [-4.719, -2.725, 4.768], [-0.001, -5.446, 4.771], [-1.572, -2.721, 4.77], [-1.574, -8.171, 4.768], [-0.002, 0.0, 4.769], [-4.717, -6.355, 5.425], [-0.001, -3.63, 5.43], [-1.575, -6.356, 5.426], [-3.144, -3.632, 5.424], [-4.719, -0.908, 5.423], [-1.575, -0.906, 5.432], [-4.717, -0.908, 7.387], [-3.141, -3.629, 7.388], [-4.713, -6.357, 7.393], [-1.577, -6.356, 7.394], [-1.578, -0.907, 7.409], [0.002, -3.632, 7.408], [0.001, -5.46, 7.945], [-4.711, -8.174, 7.954], [-1.577, -2.726, 7.961], [-4.706, -2.718, 7.957], [-1.585, -8.167, 7.966], [-3.144, -5.438, 7.964], [-4.7, -2.718, 9.849], [-6.283, -0.012, 9.852], [-0.003, -5.485, 9.85], [-3.148, -5.424, 9.86], [-1.603, -8.161, 9.875], [-1.585, -2.736, 9.885], [0.033, -3.655, 10.461], [-1.584, -0.892, 10.495], [-4.697, -6.364, 10.531], [-1.6, -6.349, 10.571], [-4.733, -0.922, 10.606], [-3.169, -3.637, 10.628], [-0.709, -2.334, 12.662], [0.659, -4.731, 12.74], [-0.355, -8.05, 12.859], [-4.217, -7.043, 12.922], [-1.732, -5.693, 13.036], [-4.526, -1.182, 13.089], [-3.173, -3.409, 13.15], [0.598, -3.221, 14.653], [-3.863, -5.338, 14.642], [-2.086, -7.494, 14.665], [-1.611, -1.368, 14.772], [-1.957, -3.751, 15.633], [-0.052, -5.746, 15.536], [-3.955, -1.716, 15.736], [-4.44, -7.849, 15.643], [-0.215, -2.084, 16.864], [-4.534, -4.147, 16.847], [-2.22, 0.029, 16.842], [-2.605, -6.166, 16.826], [1.227, -6.479, 17.94], [-4.67, -0.329, 17.986], [-0.659, -4.504, 17.946], [-2.619, -2.436, 17.972], [-3.133, -4.747, 19.158], [-1.199, -6.78, 19.168], [-5.086, -2.718, 19.148], [-0.787, -0.658, 19.142], [-1.333, -3.11, 20.204], [0.635, -5.183, 20.224], [-3.288, -1.094, 20.19], [-3.714, -7.214, 20.228], [0.135, -7.505, 21.369], [-5.703, -1.438, 21.345], [-1.862, -5.395, 21.447], [-3.721, -3.464, 21.44]]}, "structure_relaxed_in_r2scan": {"lattice_angstrom": [[-6.291, 0.0, 0.0], [1.573, -8.172, 0.0], [-3.549, 3.786, 36.942]], "species": ["Pt", "Pt", "Pt", "Pt", "Pt", "Pt", "Pt", "Pt", "V", "V", "V", "V", "N", "N", "N", "N", "N", "N", "Ga", "Ga", "Ga", "Ga", "Ga", "Ga", "N", "N", "N", "N", "N", "N", "Al", "Al", "Al", "Al", "Al", "Al", "N", "N", "N", "N", "N", "N", "Ga", "Ga", "Ga", "Ga", "Ga", "Ga", "N", "N", "N", "N", "N", "N", "Al", "Al", "Al", "Al", "Al", "Al", "N", "N", "N", "N", "N", "N", "Ga", "Ga", "Ga", "Ga", "Ga", "Ga", "N", "N", "N", "N", "N", "N", "Al", "Al", "Al", "Al", "Al", "Al", "N", "N", "N", "N", "N", "N", "Ga", "Ga", "Ga", "Ga", "Ga", "Ga", "N", "N", "N", "N", "N", "N", "Al", "Al", "Al", "Al", "Al", "Al", "N", "N", "N", "N", "N", "N", "Ga", "Ga", "Ga", "Ga", "Ga", "Ga", "Pt", "Pt", "Pt", "Pt", "Pt", "Pt", "Pt", "V", "V", "V", "V", "Pt", "Pt", "Pt", "Pt", "Pt", "Pt", "Pt", "Pt", "V", "V", "V", "V", "Pt", "Pt", "Pt", "Pt", "Pt", "Pt", "Pt", "Pt", "V", "V", "V", "V"], "cartesian_positions_angstrom": [[-2.732, -7.553, -14.458], [-0.263, -3.467, -14.478], [-2.234, -1.396, -14.372], [-4.681, -5.572, -14.356], [-2.836, -3.836, -13.33], [-4.77, -1.817, -13.254], [-0.893, -5.824, -13.239], [1.095, -8.034, -12.888], [-1.48, -8.119, -12.371], [-3.215, -6.128, -12.321], [-0.93, -2.415, -12.293], [-5.383, -4.155, -12.204], [1.545, -8.149, -10.53], [-3.134, -5.503, -10.512], [-4.791, -2.828, -10.523], [-3.149, -0.012, -10.489], [0.1, -5.328, -10.508], [-1.555, -2.708, -10.487], [-4.774, -0.964, -9.967], [-3.16, -3.636, -9.936], [-1.474, -6.305, -9.925], [-4.741, -6.374, -9.824], [-1.555, -0.884, -9.83], [-0.031, -3.619, -9.69], [-4.725, -0.921, -7.944], [-1.55, -6.349, -7.932], [-3.146, -3.635, -7.925], [-1.579, -0.911, -7.882], [-4.712, -6.36, -7.869], [-0.017, -3.626, -7.785], [-1.589, -8.168, -7.352], [-3.13, -5.445, -7.338], [-6.281, -0.012, -7.322], [-4.705, -2.717, -7.316], [0.005, -5.46, -7.287], [-1.601, -2.72, -7.288], [-3.139, -5.446, -5.436], [-4.712, -2.721, -5.422], [0.002, -5.454, -5.404], [-1.584, -2.719, -5.404], [-1.58, -8.167, -5.445], [0.002, -0.005, -5.427], [-4.71, -6.359, -4.761], [-0.0, -3.628, -4.762], [-1.575, -6.358, -4.758], [-3.149, -3.636, -4.752], [-4.716, -0.907, -4.759], [-1.58, -0.899, -4.761], [-4.718, -6.356, -2.798], [0.0, -3.632, -2.798], [-1.573, -6.356, -2.798], [-3.145, -3.632, -2.798], [-4.718, -0.908, -2.798], [-1.573, -0.908, -2.798], [-3.145, -5.448, -2.226], [-4.718, -2.724, -2.226], [0.0, -5.448, -2.226], [-1.573, -2.724, -2.226], [-1.573, -8.172, -2.226], [0.0, 0.0, -2.226], [-3.145, -5.448, -0.334], [-4.718, -2.724, -0.334], [0.0, -5.448, -0.334], [-1.573, -2.724, -0.334], [-1.573, -8.172, -0.334], [0.0, 0.0, -0.334], [-4.718, -6.356, 0.334], [0.0, -3.632, 0.334], [-1.573, -6.356, 0.334], [-3.145, -3.632, 0.334], [-4.718, -0.908, 0.334], [-1.573, -0.908, 0.334], [-4.718, -6.356, 2.3], [0.0, -3.632, 2.3], [-1.573, -6.356, 2.3], [-3.145, -3.632, 2.3], [-4.718, -0.908, 2.3], [-1.573, -0.908, 2.3], [-3.145, -5.448, 2.872], [-4.718, -2.724, 2.872], [0.0, -5.448, 2.872], [-1.573, -2.724, 2.872], [-1.573, -8.172, 2.872], [0.0, 0.0, 2.872], [-3.141, -5.444, 4.758], [-4.714, -2.721, 4.761], [0.004, -5.443, 4.763], [-1.568, -2.718, 4.762], [-1.568, -8.167, 4.759], [0.003, 0.003, 4.762], [-4.711, -6.351, 5.43], [0.004, -3.627, 5.435], [-1.57, -6.352, 5.432], [-3.14, -3.628, 5.429], [-4.712, -0.903, 5.428], [-1.571, -0.903, 5.436], [-4.705, -0.9, 7.378], [-3.134, -3.625, 7.381], [-4.704, -6.35, 7.384], [-1.569, -6.349, 7.386], [-1.57, -0.9, 7.396], [0.009, -3.626, 7.395], [0.009, -5.452, 7.958], [-4.702, -8.168, 7.962], [-1.57, -2.718, 7.972], [-4.699, -2.71, 7.968], [-1.573, -8.158, 7.985], [-3.135, -5.433, 7.979], [-4.695, -2.708, 9.847], [-6.27, -0.008, 9.842], [0.003, -5.48, 9.846], [-3.14, -5.42, 9.868], [-1.59, -8.148, 9.884], [-1.586, -2.729, 9.875], [0.035, -3.641, 10.483], [-1.564, -0.888, 10.52], [-4.694, -6.361, 10.545], [-1.588, -6.335, 10.609], [-4.722, -0.911, 10.621], [-3.168, -3.631, 10.635], [-0.767, -2.368, 12.655], [0.608, -4.727, 12.715], [-0.396, -8.083, 12.858], [-4.277, -7.022, 12.93], [-1.77, -5.702, 13.075], [-4.597, -1.161, 13.108], [-3.219, -3.363, 13.157], [0.59, -3.234, 14.642], [-3.911, -5.287, 14.623], [-2.109, -7.504, 14.679], [-1.597, -1.362, 14.77], [-1.968, -3.787, 15.592], [-0.056, -5.787, 15.513], [-3.95, -1.762, 15.729], [-4.437, -7.89, 15.646], [-0.22, -2.142, 16.868], [-4.547, -4.184, 16.855], [-2.247, 0.018, 16.823], [-2.631, -6.175, 16.825], [1.188, -6.493, 17.954], [-4.682, -0.348, 17.998], [-0.677, -4.543, 17.93], [-2.623, -2.467, 17.977], [-3.14, -4.772, 19.171], [-1.231, -6.809, 19.175], [-5.082, -2.744, 19.138], [-0.806, -0.675, 19.11], [-1.326, -3.124, 20.184], [0.615, -5.213, 20.221], [-3.298, -1.121, 20.205], [-3.741, -7.245, 20.232], [0.137, -7.537, 21.35], [-5.74, -1.453, 21.338], [-1.852, -5.387, 21.446], [-3.724, -3.466, 21.429]]}}], "notes_on_the_results": {"notes": ["in 1 of its 4 cells the two crystals have mixed, so the interface isn't abrupt: the barrier there is that of the mixed layer found, and not of the contact's own crystal and face, and the interface energy includes the heat of that reaction, as far as this thin cell and short search let it go", "the search could add or remove atoms at the chemical potentials given, as if from a reservoir, and the interface energy includes what that gained; had the two crystals been their only source, with pure elements left over or the alloy's proportions shifted, the same cells would give 1.92 J/m², or less if those elements reacted in turn"]}, "run_times": ["structure search with the learned potential PET-MAD, 8 runs (124 to 180 atoms): 511 to 979 s each on 16 vCPUs (AMD EPYC, Intel Xeon).", "r²SCAN relaxation in our DFT code, 4 runs (124 to 180 atoms): 221 to 572 s each on 16 vCPUs (AMD EPYC, Intel Xeon).", "r²SCAN single point in our DFT code (124 atoms): 1,118 s on 16 vCPUs (AMD EPYC).", "r²SCAN single point in our DFT code, 3 runs (155 to 180 atoms): 171 to 240 s each on 16 vCPUs (AMD EPYC, Intel Xeon)."]}